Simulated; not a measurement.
{"formula": "LaAgOTe", "space_group": "P4/nmm", "property": "point defect", "of": {"defect": "Sr on Ag's site"}, "method": {"name": "r²SCAN supercell at one k-point, searched from several starting structures in PBEsol, corrected for its size, and set against HSE06's band edges", "program": "VASP 6.6.1, with our DFT code for the band edges and the permittivity, and pydefect 0.10.1 for the correction"}, "notes": ["Charges from +1 to −3 were calculated, in a supercell of 48 atoms whose images lie 9.5 Å apart. There, at one mean-value k-point, away from Γ, VASP relaxed 22 defect structures with PBEsol, and then, with r²SCAN, the best at each charge that the defect held. A relaxation stops, often at its first step in the second functional, once it is predicted to gain under 4 meV more in the first or 8 meV in the second, and that gain is counted. One that runs out of steps may have up to 50 meV left. The size correction (after Kumagai and Oba) uses a static permittivity of 17 to 21 by axis.", "O₂ is taken as no richer than at 1000 K and 1 bar, and all else is at 0 K.", "This Sr has its usual valence at a charge of +1, so at −1 and −3 the last electrons may be trapped on the host's atoms beside it. Only the nearest neighbours are listed, so longer bonds may be left out.", "The remaining notes are on the crystal's structure and ground state.", "r²SCAN puts Cu's and Ag's filled d levels too high, so such a compound's gap is typically 0.6 to 1.1 eV too narrow, and can close.", "With spin–orbit coupling a gap in r²SCAN is usually too narrow, so it needn't be nearer the real one than the gap without."], "caution": "Some of these results are doubtful; see the notes after them.", "values": {"host_band_gap_eV": 2.4, "stable_charges": [1, -1, -3], "further_charges_may_be_stable": true, "transition_levels": [{"charges": "+1/-1", "above_valence_band_eV": 1.75, "below_conduction_band_eV": 0.65}, {"charges": "-1/-3", "above_valence_band_eV": 2.08, "below_conduction_band_eV": 0.31}], "formation_energy_with_fermi_level_at_valence_band_top_eV": {"+1": 1.5, "0": 3.3, "-1": 5.0, "-2": 7.21, "-3": 9.17}, "formation_energy_with_fermi_level_in_mid_gap_eV": 2.7, "growth_for_these_energies": {"favours_the_defect": "most", "chemical_potentials_from_elements_at_0_K_eV": {"Sr": -3.7, "Ag": 0.0}, "in_equilibrium_with": ["elemental Ag", "solid La₂O₂Te from the Materials Project", "solid SrTe from the Materials Project"]}, "capture_of_a_carrier": {"charge_before": -1, "captures": "hole", "zero_phonon_line_eV": 1.7, "relaxation_energy_eV": 0.37, "mean_phonon_energy_meV": 17, "huang_rhys_factor": 21.6, "classical_barrier_to_nonradiative_capture_eV": 1.19, "emission_peak_if_radiative_eV": 1.33, "emission_width_at_300_K_eV": 0.33}}, "structure": {"origin_choice": 2, "cell": {"a": 4.236, "c": 9.983}, "sites": [["Ag", "2a", 0.75, 0.25, 0], ["La", "2c", 0.25, 0.25, 0.3838], ["O", "2b", 0.75, 0.25, 0.5], ["Te", "2c", 0.25, 0.25, 0.802]], "relaxed_in": "r²SCAN", "starting_structure": "a calculated one, made by putting other elements into a structure from the Materials Project or the Crystallography Open Database and relaxing it with the learned potential PET-OMat"}, "ground_state": {"method": "r²SCAN", "program": "our DFT code", "energy_above_hull_meV_per_atom": 0, "magnetic_order": "none"}, "notes_on_the_results": {"notes": ["Aligned by the mean electrostatic potential, HSE06's valence-band top lies 0.30 eV below r²SCAN's, and its conduction-band bottom 0.08 eV above r²SCAN's, whose gap is 2.01 eV with the supercell's settings. These values leave out spin–orbit coupling, which narrows the ground state's gap by 0.23 eV. Unless it is said below, a deep level stays put while those edges move, so its depth changes by that edge's shift.", "The level (+1/−1) takes more than one electron at once, but there the charge 0 lies 0.05 eV higher, so near that a negative U isn't shown. The level (−1/−3) takes more than one electron at once (negative U), and there the charge −2 lies 0.12 eV higher.", "At a charge of +1, it has 4 Te at 3.01 to 3.05 Å and 4 Ag at 3.18 to 3.34 Å, where Ag had 4 Te at 2.90 Å and 4 Ag at 3.00 Å. At a charge of −1, it has 4 Te at 3.03 to 3.12 Å and 5 Ag at 3.14 to 3.38 Å, where Ag had 4 Te at 2.90 Å and 4 Ag at 3.00 Å, and lies 0.3 Å off the site, and one Ag atom has moved 1.1 Å towards the defect's site. At a charge of −3, it has 4 Te at 3.13 to 3.17 Å and 5 Ag at 3.17 to 3.35 Å, where Ag had 4 Te at 2.90 Å and 4 Ag at 3.00 Å (of which 1 Ag is now 4.16 Å away), and 3 Ag atoms have moved 1.2 to 1.3 Å off their sites.", "At a charge of −1 the defect can capture a hole from the valence-band top, which frees 1.70 eV. The atoms then move, by 4.1 amu^½ Å in mass-weighted distance, and give 0.37 eV to phonons, so the emission peaks at 1.33 eV. Of that relaxation, 0.13 eV is the correction for the cell's size, mostly for the ions' polarisation beyond it. The motion and its forces are only those within the cell. By the forces that set off that motion, the phonons' mean energy is 17 meV, and so the Huang–Rhys factor is 22. That makes the band 0.19 eV wide at half its height in the cold, and 0.33 eV at 300 K. The two states' parabolas cross 1.2 eV up, which is the classical barrier to capture without light. Any error in HSE06's gap passes into these energies. This capture is at the level (0/−1), 1.70 eV above the valence-band top and 0.70 eV below the conduction-band bottom. That isn't among the levels above, since the state at a charge of 0 misses being stable by 0.05 eV where it comes nearest. In that state, with one unpaired electron and 46% of the atoms' spin on one Ag, one Te, one La and one Sr, it has 4 Te at 3.04 to 3.08 Å and 5 Ag at 3.20 to 3.36 Å, where Ag had 4 Te at 2.90 Å and 4 Ag at 3.00 Å, and one Ag atom has moved 0.9 Å towards the defect's site. Stiff modes rule the phonons' mean energy, so the Huang–Rhys factor is a lower bound. In our tests in GaN, this method's emission peaks were 0.15 to 0.9 eV too low.", "Much of the conduction-band bottom lies on La, whose 4f levels r²SCAN misplaces, so the defect's levels are less sure than usual."], "on_the_method": {"known_error": "Twenty donors' levels were 0.15 eV from measured ones on average, but the seven deeper than 0.1 eV were 0.4 off and the worst 1.4; formation energies were 0.5 eV off for Schottky and Frenkel pairs, nearly all in halides, and a like calculation of neutral oxygen vacancies was 0.8 eV off."}}, "run_times": {"this_property": ["Our DFT code, r²SCAN single point (8 atoms, 64 k-points): 4 s on 4 vCPUs (AMD EPYC).", "Our DFT code, HSE06 single point with band energies (8 atoms, 64 k-points, bands at 2 k-points): 66 s on 16 vCPUs (Intel Xeon).", "Our DFT code, r²SCAN single point with band energies (8 atoms, 147 k-points, bands at 4 k-points): 6 s on 4 vCPUs (AMD EPYC).", "Our DFT code, r²SCAN DFPT Γ-point phonons, permittivity and Born charges with their ground state (8 atoms, 100 k-points, further k-points of its own for the field's response): 32 s on 16 vCPUs (AMD EPYC).", "pydefect, finite-size charge corrections, 26 runs: 2 to 4 s each on 4 vCPUs, summing to 84 s.", "Its runs, timed or not, include those on the perfect crystal, and any on an element, but not those behind its hull of competing phases."]}}